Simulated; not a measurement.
{"formula": "Sr2CaP2", "space_group": "Cmc2_1", "property": "piezoelectric response", "method": {"name": "r²SCAN+rVV10, from the Berry phases and stresses of strained cells, the Born charges and the vibrations at Γ, at 0 K, with the response to a field in r²SCAN", "program": "dft", "known_error": "In our tests of r²SCAN on three crystals like wurtzite, d₃₃ was 2 to 20% from the measured one, and a soft crystal's coefficients, or those whose electrons' and atoms' parts largely cancel, can be much further off."}, "notes": ["The coefficients are the independent ones of one domain, in Voigt's notation, with x along a and y in the plane of a and b. e is for a held strain, and d for a free crystal. Both change sign in the inverted crystal.", "The remaining notes are on the crystal's structure and ground state.", "The gap in r²SCAN+rVV10 is typically 20 to 30% too narrow, by our tests."], "values": {"largest_longitudinal_e_C_per_m2": 0.31, "largest_longitudinal_d_pC_per_N": 5.2, "largest_shear_d_pC_per_N": 8.8, "size_of_hydrostatic_d_pC_per_N": 1.5, "largest_longitudinal_g_mV_m_per_N": 39.2, "largest_thickness_coupling_k2_percent": 0.9, "largest_shear_thickness_coupling_k2_percent": 1.7, "largest_clamped_film_e31f_C_per_m2": 0.2, "largest_harvesting_figure_GPa": 0.3, "e_C_per_m2": {"e15": 0.26, "e24": -0.07, "e31": 0.23, "e32": -0.13, "e33": 0.1}, "d_pC_per_N": {"d15": 8.8, "d24": -2.8, "d31": 3.2, "d32": -4.3, "d33": 2.6}, "elastic_constants_GPa": {"C11": 85.7, "C12": 27.8, "C13": 28.5, "C22": 69.3, "C23": 29.8, "C33": 52.2, "C44": 24.6, "C55": 29.3, "C66": 26.2}}, "structure": {"cell": {"a": 4.49, "b": 17.116, "c": 7.728}, "sites": [["Sr", "4a", 0, 0.0436, 0], ["Sr", "4a", 0, 0.2034, 0.3419], ["Ca", "4a", 0, 0.4033, 0.1477], ["P", "4a", 0, 0.1792, 0.7453], ["P", "4a", 0, 0.4407, 0.7902]], "relaxed_in": "r²SCAN+rVV10", "starting_structure": "a calculated one, made by putting other elements into a structure from the Materials Project or the Crystallography Open Database and relaxing it with the learned potential PET-OMat"}, "ground_state": {"method": "r²SCAN+rVV10", "program": "dft", "energy_above_hull_meV_per_atom": 23, "magnetic_order": "none"}, "notes_on_the_results": {"notes": ["The longitudinal e is largest in size along (x, y, z) = (0.79, 0.00, 0.62), at +0.31 C/m². Of that, −0.06 comes from the electrons with the atoms held, and +0.37 from the atoms' shifts.", "A plate's most nearly longitudinal thickness vibration has a coupling k² of up to 0.9%, with the plate's normal along (x, y, z) = (0.74, 0.00, 0.68). Along it, the static permittivity with the cell held is 14.8, and the stiffness against stretching is 79 GPa. A shear thickness vibration's k² is up to 1.7%, with the normal along a. Its motion is along (x, y, z) = (0.00, 0.00, 1.00), with an e of 0.26 C/m² in size and a stiffness at zero field of 29.3 GPa. The static permittivity along that normal is 15.0.", "In a film that its substrate holds in the plane, the transverse coefficient e₃₁,f, which is the charge on its faces for a stretch in the plane, is up to 0.20 C/m² in size, with the film's normal along (x, y, z) = (0.70, 0.00, 0.72). With that normal, e₃₁,f is −0.20 C/m² for a stretch along (x, y, z) = (0.00, 1.00, 0.00), against −0.14 for one across that. Of the −0.20, +0.09 comes from the electrons with the atoms held, and −0.29 from the atoms' shifts. The harvesting figure e₃₁,f²/ε is up to 0.30 GPa, with the normal along (x, y, z) = (0.69, 0.00, 0.72), where the film's relative permittivity is 14.9.", "In size, the largest longitudinal d is 5.2 pC/N, along (x, y, z) = (0.76, 0.00, 0.65). The largest voltage coefficient g of a plate with electrodes on its faces, which is d over the free crystal's permittivity, both along its normal, is 39.2 mV m/N, along (x, y, z) = (0.75, 0.00, 0.66). The largest shear coefficient of any cut is 8.8 pC/N in size, with the field along a, and the shear in a plane that contains the field. The hydrostatic coefficient, which is the polarisation that an equal pressure on all sides gives, is 1.5 pC/N in size. For a field along the polar axis, in whichever sense gives the larger result, the least of the three principal strain coefficients is −3.2 pC/N."]}, "run_times": {"this_property": ["r²SCAN+rVV10 finite-difference Γ-point phonons with their ground state (10 atoms, 48 k-points): 53 s on 16 vCPUs (AMD EPYC).", "r²SCAN DFPT permittivity and Born charges with their ground state (10 atoms, 48 k-points, 384-point k-mesh for the density and further k-points of its own for the field's response): 58 s on 16 vCPUs (AMD EPYC).", "r²SCAN+rVV10 single point with Berry-phase polarisation, 7 runs (10 atoms, 320 k-points): 11 to 19 s each on 16 vCPUs (AMD EPYC), summing to 1.8 min.", "Together these used 59 vCPU-minutes."]}}